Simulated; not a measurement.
{"formula": "In3SnO6", "space_group": "R-3", "property": "Bader charges", "method": {"name": "r²SCAN, with Bader's analysis of the density", "program": "our DFT code", "known_error": "In our tests on over 100 crystals, our DFT code's and VASP's mean charges of an element differed by 0.01 e in the median, and by about 0.3 e at most, in perchlorates, where our DFT code's match a calculation with all the electrons."}, "notes": ["A Bader charge is not an oxidation state: in a salt it's usually smaller, and in an alloy it also counts how the atoms share the space.", "Our own script averages the atoms' charges, and gives any maximum of the density on a bond between two like atoms of a non-metal or metalloid to those atoms.", "Electrons between the atoms, as in an electride, count as an atom's unless the density has a maximum there.", "The values leave out spin–orbit coupling."], "structure": {"cell": {"a": 9.21, "c": 11.027}, "sites": [["In", "18f", 0.0396, 0.2645, 0.2116], ["Sn", "3a", 0, 0, 0], ["Sn", "3b", 0, 0, 0.5], ["O", "18f", 0.0256, 0.1854, 0.8778], ["O", "18f", 0.0274, 0.2102, 0.404]], "relaxed_in": "r²SCAN", "starting_structure": "a calculated one from the Alexandria database"}, "values": {"mean_charges_e": {"In": 1.83, "Sn": 2.43, "O": -1.32}, "mean_basin_volumes_Å3": {"In": 13.7, "Sn": 10.7, "O": 13.9}}, "ground_state": {"method": "r²SCAN", "program": "our DFT code", "energy_above_hull_meV_per_atom": 107, "magnetic_order": "none"}, "run_times": {"this_property": ["Our DFT code, r²SCAN single point with Bader charges (20 atoms, 432 k-points): 13 s on 16 vCPUs (AMD EPYC)."]}}